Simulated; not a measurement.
{"formula": "Ba2V5O8(PO4)4", "space_group": "Cm", "property": "band gap", "method": {"name": "HSE06, without phonons or spin–orbit coupling", "program": "dft", "known_error": "In our tests on seven magnetic oxides of Ti or V, HSE06's gap was 0.9 to 2.2 eV wider than the measured one."}, "notes": ["The least direct gap is taken within one spin.", "HSE06 can hold up moments and open a false gap in a compound that is really a metal, as many with one d electron or a mixed valence are.", "Coordinates of k are in the reciprocal axes of the conventional cell.", "The remaining notes are on the crystal's structure and ground state.", "r²SCAN+U can choose the wrong magnetic order, or give one to a crystal that really has none.", "A U can give moments to a compound with one d electron that really has none, as it does the metal SrVO₃, and VO₂, whose ions really pair."], "caution": "The crystal's structure or ground state is in some doubt; see the notes after the results.", "structure": {"cell": {"a": 12.336, "b": 23.038, "c": 7.667, "beta": 113.87}, "sites": [["Ba", "2a", -0.0013, 0, 0.0001], ["Ba", "2a", 0.1482, 0, 0.5806], ["Ba", "4b", 0.0461, 0.2517, 0.5362], ["V", "2a", 0.3501, 0, 0.2072], ["V", "2a", 0.6929, 0, 0.8264], ["V", "4b", 0.226, 0.1884, 0.2724], ["V", "4b", 0.2415, 0.3616, 0.3308], ["V", "4b", 0.3383, 0.1444, 0.7345], ["V", "4b", 0.3559, 0.3177, 0.7991], ["P", "4b", 0.1116, 0.1325, 0.854], ["P", "4b", 0.1183, 0.37, 0.8495], ["P", "4b", 0.4533, 0.128, 0.219], ["P", "4b", 0.472, 0.3683, 0.2219], ["O", "2a", 0.2401, 0, 0.2743], ["O", "2a", 0.2939, 0, 0.9782], ["O", "2a", 0.779, 0, 0.714], ["O", "2a", 0.7828, 0, 0.0473], ["O", "4b", 0.0007, 0.3373, 0.7607], ["O", "4b", 0.0094, 0.1785, 0.8023], ["O", "4b", 0.0212, 0.0732, 0.2969], ["O", "4b", 0.0672, 0.1798, 0.2688], ["O", "4b", 0.0655, 0.0731, 0.7813], ["O", "4b", 0.0829, 0.3507, 0.321], ["O", "4b", 0.1032, 0.4324, 0.7716], ["O", "4b", 0.1702, 0.3724, 0.0657], ["O", "4b", 0.1775, 0.1313, 0.0736], ["O", "4b", 0.1871, 0.1597, 0.757], ["O", "4b", 0.1987, 0.3351, 0.7782], ["O", "4b", 0.2104, 0.253, 0.1927], ["O", "4b", 0.2682, 0.4249, 0.4051], ["O", "4b", 0.2833, 0.194, 0.5181], ["O", "4b", 0.2941, 0.3165, 0.5463], ["O", "4b", 0.3164, 0.0819, 0.6386], ["O", "4b", 0.3619, 0.2528, 0.8708], ["O", "4b", 0.3859, 0.1719, 0.2903], ["O", "4b", 0.3878, 0.3425, 0.307], ["O", "4b", 0.4061, 0.373, -0.0004], ["O", "4b", 0.411, 0.1276, 0.0058], ["O", "4b", 0.442, 0.0664, 0.2912]], "relaxed_in": "r²SCAN+U (U = 1 eV on V)", "starting_structure": "a calculated one from the Materials Project"}, "values": {"band_gap_eV": 1.54, "gap_type": "indirect", "valence_top_at": "zone-boundary point k = (0.5, 0.5, −0.5)", "conduction_bottom_at": "zone-boundary point k = (0.5, 0.5, 0)", "least_direct_gap_eV": 1.71, "least_direct_gap_at": "zone-boundary point k = (0, 1, 0)", "sizes_of_the_largest_moments_within_atomic_spheres_μB": {"V": 0.66}}, "ground_state": {"method": "r²SCAN+U", "program": "dft", "energy_above_hull_meV_per_atom": 12, "band_gap_eV": 0.4, "magnetic_order": "ferromagnetic", "kind_of_order_is_decided_in_this_method": false}, "notes_on_the_results": {"notes": ["Both edges belong to the majority spin.", "The remaining notes are on the crystal's structure and ground state.", "The magnetic order is undecided, since the lowest states are too close to rank with confidence."]}, "run_times": {"this_property": ["HSE06 single point with band energies (70 atoms, 6 k-points, bands at 4 k-points, spin-polarised): 3.4 min on 32 vCPUs (Intel Xeon)."]}}